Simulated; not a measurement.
{"formula": "Cr5C2", "space_group": "C2/c", "property": "electric field gradients and quadrupole couplings", "method": {"name": "r²SCAN", "program": "dft", "known_error": "In our tests on 74 crystals, none a known magnet or with a U, 83 quadrupole couplings lay typically 10% from the measured ones, but small ones can be far off, and in four salts with nearly degenerate d orbitals Fe's Mössbauer splittings were mostly 1.6 to 3 times too large."}, "notes": ["The gradients are for atoms at rest. Vzz is the tensor's principal value of largest size. A coupling is the size of eQVzz/h, for the isotope's tabulated quadrupole moment Q (Stone, IAEA, INDC(NDS)-0833, 2021). A site's number counts its element's sites in the structure's order.", "The gradients are those of the magnetic state, whose order, uneven filling of the orbitals or slight distortion can give a site a gradient or an asymmetry that the structure's symmetry forbids. Where it makes a site's atoms differ, the largest is given. An NQR line leaves out the hyperfine field of that order, which would split it.", "The remaining notes are on the crystal's structure and ground state.", "r²SCAN puts the magnetic metals Cr, Fe and Co too low in energy beside many of their compounds, so one that has been made can seem unstable, most of all where that element is among its competing phases.", "r²SCAN can give a metal moments that are too large, or that the real one lacks, and can choose the wrong order."], "caution": "Some of these results are doubtful; see the notes after them.", "structure": {"cell": {"a": 11.501, "b": 4.608, "c": 5.157, "beta": 97.51}, "sites": [["Cr", "4e", 0, 0.0931, 0.25], ["Cr", "8f", 0.0996, 0.4094, 0.924], ["Cr", "8f", 0.2194, 0.0924, 0.3103], ["C", "8f", 0.1125, 0.1874, 0.5876]], "relaxed_in": "r²SCAN", "starting_structure": "a calculated one from the Alexandria database"}, "values": {"sites": {"Cr1": {"Vzz_1e21_V_per_m2": -3.03, "asymmetry": 0.29, "Vzz_axis": "at 47° to its shortest bond (to C)", "isotope": "53Cr", "quadrupole_coupling_size_MHz": 11.0, "highest_NQR_line_MHz": 5.57}, "Cr2": {"Vzz_1e21_V_per_m2": -3.01, "asymmetry": 0.33, "Vzz_axis": "towards a neighbouring C", "isotope": "53Cr", "quadrupole_coupling_size_MHz": 10.9, "highest_NQR_line_MHz": 5.56}, "Cr3": {"Vzz_1e21_V_per_m2": 2.46, "asymmetry": 0.13, "Vzz_axis": "at 77° to its shortest bond (to C)", "isotope": "53Cr", "quadrupole_coupling_size_MHz": 8.94, "highest_NQR_line_MHz": 4.48}, "C": {"Vzz_1e21_V_per_m2": -0.67, "asymmetry": 0.85}}}, "ground_state": {"method": "r²SCAN", "program": "dft", "energy_above_hull_meV_per_atom": 90, "magnetic_order": "ferrimagnetic", "kind_of_order_is_decided_in_this_method": false}, "notes_on_the_results": {"notes": ["By Löwdin's projections, Cr1's d orbitals hold 5.12 electrons, and dxy + dx²−y² − (dxz + dyz)/2 − dz² is −0.04, with z along the axis of Vzz; Cr2's d orbitals hold 5.08 electrons, and dxy + dx²−y² − (dxz + dyz)/2 − dz² is +0.10, with z along the axis of Vzz; Cr3's d orbitals hold 5.13 electrons, and dxy + dx²−y² − (dxz + dyz)/2 − dz² is −0.07, with z along the axis of Vzz. These counts move charge from anions to cations, so they compare only between sites with like neighbours, and to about 0.03 electron. A positive imbalance makes Vzz more positive, but uneven p orbitals, which aren't counted, often outweigh it.", "At C, a coarser mesh of k-points may change the gradient by up to a quarter, or by 0.04 × 10²¹ V/m² where it is small.", "Where the asymmetry is near 1, Vzz's sign and axis say little.", "The remaining notes are on the crystal's structure and ground state.", "The magnetic order is undecided, since the lowest states are too close to rank with confidence."]}, "run_times": {"this_property": ["r²SCAN single point with electric field gradients, 2 runs (14 atoms, spin-polarised): 2.1 min (1,512 k-points) and 2.6 min (720 k-points) on 16 vCPUs.", "r²SCAN single point (14 atoms, 720 k-points, spin-polarised): 97 s on 16 vCPUs (AMD EPYC).", "Together these used 1.7 vCPU-hours."]}}